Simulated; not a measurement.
{"material": "amorphous Hf₉₅Zr₅ oxide", "family": "amorphous high-κ oxides", "design": {"base": "Hf", "second": "Zr", "second_percent": 5, "third": null, "third_percent": 0, "fourth": null, "fourth_percent": 0, "nitrogen": 0}, "nominal_atomic_percent": {"Hf": 31.67, "O": 66.67, "Zr": 1.67}, "method": "One cell of this glass, which learned potentials quenched from the melt and DFT then relaxed. One cell's values scatter about the glass's. Springs kept the hot anions from pairing. So fast a quench leaves more disorder than a real glass has, and the composition may really crystallise or unmix. VASP then calculated the cells in r²SCAN+rVV10 at one k-point, without spin. A cell counts as relaxed if no force is over 0.15 eV/Å. A learned potential proposes how the ions follow a strain or a field, and directions in which it slides are pinned. That can leave one cell's modulus a fifth too high. The moduli are Voigt's averages, an upper bound. Neighbours are counted within 1.32 times the cation's usual distance to its three nearest anions, and their means are over the cations. The mean bond length averages each kind of bond's median. The formation energy is from the elements' crystals and molecules, whose runs had their own cutoff and k-meshes, with no correction. The electrons' responses are plain r²SCAN's. The spectrum is of independent electrons on a finer mesh, with the empty bands raised by HSE06's shift. Tauc's line is fitted where α is 30,000 to 200,000 per cm, and no gap is given where it ends well below the cells' lowest transitions. The index is at 633 nm, from ε∞ in a finite field, with that spectrum's dispersion.", "check_against_measurements": {"summary": "Against measurements on dense films and bulk glasses of oxides and oxynitrides, this method's mean error, and its root-mean-square error in a change, were: density 1% low and 5% (45 cases); Young's modulus 18% low and 21% (29 cases); index 1% high and 3% (34 cases); dielectric constant κ 3% low and 37% (76 cases); Tauc gap 13% low and 23% (31 cases, and 1 with no value). Over amorphous materials of all sorts, they were 1% high and 2% for 50 bond lengths, and 1% high and 13% for 53 coordination numbers. No formation energy or thermal conductivity was compared.", "properties": {"density": {"bar": "met", "least_change_taken_as_resolved": "12%"}, "Young's modulus": {"bar": "missed, with an error in a change of 21% (23% among films), against a bar of 11% and 64% for predicting no change", "least_change_taken_as_resolved": "26%"}, "refractive index": {"bar": "missed, with an error in a change of 4.1% among films, against a bar of 3.5% and 19% for predicting no change", "least_change_taken_as_resolved": "7%"}, "dielectric constant κ": {"bar": "missed, with an error in a change of 37% (45% among films), against a bar of 15% and 90% for predicting no change", "least_change_taken_as_resolved": "57%"}, "Tauc gap": {"bar": "missed, with an error in a change of 23%, against a bar of 9% and 39% for predicting no change", "least_change_taken_as_resolved": "26%"}, "mean bond length": {"bar": "missed, with an error in a change of 2.7% among films, against a bar of 2% and 22% for predicting no change", "least_change_taken_as_resolved": "4%"}, "mean coordination number": {"bar": "missed, with an error in a change of 13% (15% among films), against a bar of 10% and 69% for predicting no change", "least_change_taken_as_resolved": "17%"}}}, "atoms_in_the_cell": {"Hf": 32, "O": 66, "Zr": 1}, "density_g_per_cm3": 9.25, "youngs_modulus_gpa": 150.796, "mean_coordination": 6.394, "mean_bond_length_angstrom": 2.1, "formation_energy_ev_per_atom": -3.733, "static_dielectric_constant": 16.972, "refractive_index": 2.087, "tauc_gap_ev": 5.51, "bulk_modulus_gpa": 168.627, "shear_modulus_gpa": 55.811, "electronic_dielectric_constant": 4.229, "hse06_gap_between_levels_at_gamma_ev": 5.256, "failures": [], "structure_from_the_learned_potential": {"cubic_cell_side_angstrom": 10.738, "positions_angstrom": {"Hf": [[0.637, 4.196, 4.029], [7.614, 1.046, 0.148], [7.969, 8.635, 9.458], [10.258, 8.975, 6.791], [5.376, 3.315, 5.151], [1.324, 6.297, 1.427], [10.498, 0.132, 10.054], [3.962, 4.476, 2.133], [8.611, 7.222, 1.7], [2.649, 0.124, 7.521], [5.137, 7.394, 1.0], [9.135, 3.204, 7.997], [3.896, 5.58, 9.443], [6.733, 6.125, 7.406], [2.831, 1.394, 2.812], [5.629, 6.52, 4.163], [5.76, 1.109, 8.241], [5.564, 10.139, 2.697], [2.434, 9.163, 0.304], [4.895, 8.53, 6.973], [10.154, 10.495, 2.446], [2.47, 8.938, 3.961], [6.944, 4.284, 10.578], [9.927, 3.236, 0.546], [9.859, 5.836, 6.361], [10.574, 6.26, 9.408], [2.149, 3.719, 7.401], [2.292, 7.012, 6.683], [2.677, 1.917, 10.229], [7.868, 8.61, 4.592], [7.97, 1.132, 5.295], [8.082, 4.37, 3.202]], "O": [[2.915, 5.395, 0.555], [2.105, 5.019, 2.948], [9.501, 4.732, 4.715], [6.947, 7.913, 0.407], [7.341, 2.764, 4.24], [9.615, 0.822, 4.117], [3.382, 3.611, 9.251], [4.302, 6.531, 2.661], [2.17, 5.639, 8.286], [0.73, 2.062, 10.644], [0.955, 3.132, 5.77], [1.15, 5.62, 5.631], [6.847, 10.468, 4.271], [0.597, 10.608, 6.86], [4.102, 2.761, 3.661], [4.353, 9.181, 1.315], [8.151, 4.637, 6.994], [3.826, 3.516, 6.41], [1.201, 7.43, 10.432], [9.203, 1.764, 9.494], [5.883, 5.194, 5.743], [6.348, 8.06, 8.307], [8.816, 4.376, 9.763], [9.557, 1.206, 1.24], [4.321, 6.594, 7.479], [6.187, 0.681, 1.415], [6.929, 10.586, 9.173], [2.762, 0.387, 1.026], [1.202, 10.518, 3.501], [3.856, 10.484, 3.628], [4.804, 10.508, 6.966], [6.527, 2.462, 9.617], [9.271, 7.296, 10.512], [5.28, 5.199, 0.577], [3.983, 0.851, 9.072], [7.809, 2.944, 1.118], [10.317, 6.53, 2.375], [8.672, 10.004, 0.157], [9.722, 9.479, 8.681], [9.407, 1.884, 6.524], [0.484, 9.793, 0.888], [7.834, 5.397, 1.388], [1.192, 2.315, 3.419], [9.404, 7.573, 5.458], [3.901, 7.581, 10.188], [6.409, 1.979, 6.505], [5.972, 5.168, 8.931], [7.686, 6.446, 3.692], [2.905, 8.809, 7.524], [2.556, 0.801, 5.63], [1.249, 8.425, 5.417], [0.378, 7.242, 7.583], [9.95, 3.779, 2.486], [8.924, 8.966, 2.865], [3.847, 7.768, 5.138], [6.22, 8.256, 3.037], [1.702, 10.352, 9.468], [1.758, 1.938, 8.174], [10.65, 4.496, 7.904], [8.546, 9.892, 6.064], [0.304, 4.948, 0.151], [3.32, 2.77, 1.253], [5.784, 4.59, 3.327], [6.431, 7.719, 5.771], [8.653, 6.888, 8.011], [2.063, 8.108, 2.193]], "Zr": [[0.618, 1.217, 5.301]]}}, "structure_relaxed_by_dft": {"cubic_cell_side_angstrom": 10.718, "positions_angstrom": {"Hf": [[0.628, 4.194, 4.016], [7.607, 1.048, 0.139], [7.957, 8.609, 9.448], [10.238, 8.962, 6.787], [5.368, 3.306, 5.146], [1.349, 6.291, 1.441], [10.484, 0.132, 10.03], [3.964, 4.454, 2.136], [8.63, 7.201, 1.691], [2.644, 0.129, 7.49], [5.132, 7.372, 1.006], [9.084, 3.189, 7.976], [3.89, 5.561, 9.425], [6.702, 6.13, 7.389], [2.815, 1.398, 2.809], [5.606, 6.512, 4.161], [5.754, 1.104, 8.232], [5.552, 10.119, 2.682], [2.443, 9.144, 0.295], [4.876, 8.521, 6.971], [10.121, 10.471, 2.417], [2.453, 8.95, 3.974], [6.944, 4.291, 10.555], [9.911, 3.241, 0.55], [9.832, 5.822, 6.359], [10.586, 6.237, 9.398], [2.118, 3.719, 7.389], [2.283, 7.0, 6.674], [2.665, 1.903, 10.211], [7.853, 8.58, 4.581], [7.951, 1.125, 5.269], [8.069, 4.371, 3.212]], "O": [[2.925, 5.382, 0.562], [2.111, 5.005, 2.951], [9.473, 4.717, 4.72], [6.95, 7.866, 0.406], [7.324, 2.758, 4.225], [9.573, 0.836, 4.075], [3.357, 3.604, 9.236], [4.282, 6.517, 2.662], [2.149, 5.639, 8.288], [0.72, 2.07, 10.606], [0.969, 3.113, 5.739], [1.157, 5.598, 5.63], [6.83, 10.438, 4.259], [0.59, 10.602, 6.862], [4.098, 2.755, 3.652], [4.366, 9.177, 1.279], [8.121, 4.644, 6.986], [3.804, 3.511, 6.393], [1.217, 7.417, 10.42], [9.18, 1.752, 9.463], [5.855, 5.182, 5.739], [6.33, 8.052, 8.299], [8.816, 4.384, 9.742], [9.544, 1.208, 1.213], [4.309, 6.577, 7.466], [6.179, 0.698, 1.415], [6.927, 10.558, 9.155], [2.745, 0.386, 1.031], [1.169, 10.498, 3.496], [3.845, 10.461, 3.595], [4.791, 10.498, 6.941], [6.534, 2.477, 9.568], [9.292, 7.294, 10.501], [5.281, 5.189, 0.59], [3.982, 0.855, 9.052], [7.797, 2.935, 1.097], [10.316, 6.478, 2.404], [8.657, 9.978, 0.182], [9.702, 9.463, 8.674], [9.393, 1.887, 6.496], [0.488, 9.765, 0.877], [7.843, 5.38, 1.389], [1.173, 2.316, 3.395], [9.377, 7.551, 5.464], [3.896, 7.554, 10.166], [6.406, 1.976, 6.494], [5.959, 5.168, 8.921], [7.668, 6.445, 3.694], [2.891, 8.795, 7.518], [2.541, 0.753, 5.576], [1.226, 8.413, 5.426], [0.37, 7.223, 7.574], [9.92, 3.762, 2.49], [8.924, 8.929, 2.867], [3.832, 7.766, 5.132], [6.194, 8.233, 3.021], [1.711, 10.353, 9.452], [1.757, 1.928, 8.149], [10.631, 4.455, 7.875], [8.546, 9.881, 6.041], [0.322, 4.941, 0.171], [3.304, 2.764, 1.25], [5.777, 4.586, 3.328], [6.411, 7.706, 5.767], [8.632, 6.883, 8.013], [2.082, 8.109, 2.203]], "Zr": [[0.588, 1.206, 5.274]]}}, "run_times": ["melt and quench on the learned potential PET-MAD-S 1.6, 4 runs (99 atoms): 4,427 to 6,131 s each on 4 vCPUs (AMD EPYC).", "r²SCAN+rVV10 relaxation in VASP, 6 runs (99 atoms): 254 to 1,139 s each on 16 vCPUs (AMD EPYC, Intel Xeon).", "r²SCAN response to a field in VASP, 4 runs (99 atoms): 843 to 1,996 s each on 16 vCPUs (AMD EPYC, Intel Xeon).", "r²SCAN+rVV10 force constants in VASP, 4 runs (99 atoms): 534 to 1,005 s each on 16 vCPUs (AMD EPYC, Intel Xeon).", "r²SCAN+rVV10 elastic constants in VASP, 6 runs (99 atoms): 823 to 1,295 s each on 16 vCPUs (AMD EPYC, Intel Xeon).", "HSE06 levels in VASP, 4 runs (99 atoms): 173 to 1,068 s each on 16 vCPUs (AMD EPYC, Intel Xeon).", "r²SCAN optical spectrum in VASP, 4 runs (99 atoms): 512 to 818 s each on 16 vCPUs (AMD EPYC, Intel Xeon).", "melt and quench on the learned potential PET-MAD-S 1.6 (with VASP's single points, to correct its pressure), 2 runs (99 atoms): 7,315 to 7,684 s each on 4 vCPUs (AMD EPYC)."]}